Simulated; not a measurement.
{"formula": "Na2BrF8", "space_group": "C2/m", "property": "orbital make-up of the electronic states", "method": {"name": "r²SCAN, with Löwdin's projections of the states", "program": "our DFT code", "known_error": "In our tests on 61 crystals, our DFT code and VASP agreed within 0.05 eV on a centre and 1 point on a share nine times in ten, but another choice of orbitals often changes a share by 10 to 60% of itself, and typically moves a centre by 0.1 eV, or by 0.3 for an early metal's d and 0.7 for a metal's p."}, "notes": ["Our DFT code projects the states on free atoms' orbitals, made orthogonal by Löwdin's method, and our own script averages over energy, so counts and shares are approximate.", "A shell's centre is the mean energy of the middle 80% of its filled states, over all its element's atoms, and its marks are the means around their 10% and 90% points. Its count includes its share of the bonds, so a formally empty shell has one too.", "What a shell has below the lowest energy that is counted, as in the 2s bands of N, O and F, is left out, so its count can be short.", "Energies are from the valence-band top, and states are counted down to −12 eV. A shell may have gaps between its marks, so its centre is a mean and needn't be a level. Weight in a distant band can pull a mark far out, and the centre too.", "The shares of the highest filled and the lowest empty state are means over any states that are degenerate with them. Those within 0.3 eV can differ, since a flatter band nearby can outweigh that state.", "The rest of the states lies in shells that aren't named, such as most elements' outer s, or in no orbital, as between the atoms. Most metals' empty p shells aren't projected on, so their neighbours' counts and shares take in part of that weight.", "These states are calculated without spin–orbit coupling, which would split Br 4p.", "The remaining notes are on the crystal's structure and ground state.", "Where the moments lie on non-metals, the gap in r²SCAN can be far narrower than a hybrid functional's.", "r²SCAN can choose the wrong magnetic order, or give one to a crystal that really has none."], "caution": "The crystal's structure or ground state is in some doubt; see the notes after the results.", "structure": {"cell": {"a": 9.691, "b": 7.3, "c": 4.703, "beta": 112.41}, "sites": [["Na", "4i", 0.3359, 0, 0.6661], ["Br", "2a", 0, 0, 0], ["F", "4i", 0.1226, 0, 0.7777], ["F", "4i", 0.4245, 0, 0.2844], ["F", "8j", 0.1257, 0.1796, 0.2592]], "relaxed_in": "r²SCAN", "starting_structure": "a calculated one from the Alexandria database"}, "values": {"filled_shells": {"Br 4p": {"electrons_per_atom": 2.1, "centre_eV": -7.22, "lower_mark_eV": -7.4, "upper_mark_eV": -7.1}, "F 2p": {"electrons_per_atom": 5.4, "centre_eV": -2.34, "lower_mark_eV": -5.0, "upper_mark_eV": -0.6}}, "shares_within_0.3_eV_of_the_valence_band_top_percent": {"F 2p": 89, "the rest": 11}, "shares_within_0.3_eV_of_the_conduction_band_bottom_percent": {"F 2p": 97, "the rest": 2}, "shares_of_the_highest_filled_state_percent": {"F 2p": 82, "the rest": 18}, "shares_of_the_lowest_empty_state_percent": {"F 2p": 97, "the rest": 3}, "other_spins_edge_below_the_valence_band_top_eV": 0.0, "other_spins_edge_above_the_conduction_band_bottom_eV": 1.64, "top_and_bottom_have_opposite_spins": false}, "ground_state": {"method": "r²SCAN", "program": "our DFT code", "energy_above_hull_meV_per_atom": 35, "magnetic_order": "ferromagnetic", "kind_of_order_is_decided_in_this_method": false}, "notes_on_the_results": {"notes": ["The remaining notes are on the crystal's structure and ground state.", "The magnetic order is undecided, since the lowest states are too close to rank with confidence."]}, "run_times": {"this_property": ["Our DFT code, r²SCAN single point with density of states (11 atoms, 150 k-points, 1,300-point k-mesh for the density of states, spin-polarised): 48 s on 16 vCPUs (Intel Xeon)."]}}